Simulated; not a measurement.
{"formula": "BaPd2Se4", "space_group": "P2_1/m", "property": "surface energy and band edges", "of": {"face": "(2 0 1)", "termination": "Se (out of BaPdSe), with 3 Se at 2.21 Å, BaPd (out of BaPdSe) at 2.35 Å and 2 Pd at 2.49 Å beneath it as cut"}, "method": {"name": "r²SCAN+rVV10 on a slab, with HSE06 for the band edges that are marked so", "program": "dft", "known_error": "In our tests on ten faces, ionisation energies were on average 0.4 eV off in HSE06 and 0.8 in r²SCAN, and up to 1.1 and 1.7 too low (MgO), and seven faces' affinities 0.3 and 0.4 eV off on average, and up to 0.9 and 1.2; the surface energy is untested."}, "notes": ["The band edges are the crystal's own, and leave out the face's states in the gap.", "The cut isn't flat, but goes round some atoms.", "The slab is bare and stoichiometric. A learned potential (PET-OMat) chose its cut and starting positions, from which r²SCAN+rVV10 relaxed it, with its middle held. A reconstruction may have been missed."], "caution": "Some of these results are doubtful; see the notes after them.", "structure": {"cell": {"a": 6.961, "b": 7.073, "c": 7.579, "beta": 110.27}, "sites": [["Ba", "2e", 0.2805, 0.25, 0.4882], ["Pd", "2a", 0, 0, 0], ["Pd", "2e", 0.5192, 0.25, 0.0143], ["Se", "2e", 0.0443, 0.25, 0.7938], ["Se", "2e", 0.7863, 0.25, 0.4849], ["Se", "4f", 0.3724, 0.0018, 0.1533]], "relaxed_in": "r²SCAN+rVV10", "starting_structure": "a calculated one, made by putting other elements into a structure from the Materials Project or the Crystallography Open Database and relaxing it with the learned potential PET-OMat", "slab": {"atoms": 84, "thickness_A": 15.8, "surface_cell": {"a": 7.07, "b": 18.74, "gamma": 90.0}}}, "values": {"surface_energy_J_per_m2": 0.62, "ionisation_energy_eV": 5.1, "electron_affinity_eV": 4.42, "ionisation_energy_hse06_eV": 5.35, "electron_affinity_hse06_eV": 4.23, "gap_at_face_eV": 0.31, "filled_surface_states_above_valence_top_eV": 0.37, "tensile_surface_stress_averaged_over_directions_N_per_m": 0.2, "outer_atoms_move_out_from_slab_middle_A": {"Se": -0.64}}, "ground_state": {"method": "r²SCAN+rVV10", "program": "dft", "energy_above_hull_meV_per_atom": 0, "magnetic_order": "none"}, "notes_on_the_results": {"notes": ["Relaxing forms new Pd–Se bonds of 2.57 Å in place of severed ones.", "It moves Se atoms by up to 3.3 Å, so the values are of a face that has rearranged, and may no longer end as it was cut.", "The cut breaks 9.1 Ba–Se (3.44 to 3.58 Å) and 3.0 Pd–Se (2.45 Å) bonds per nm², besides 4.5 Pd–Se (3.15 to 3.40 Å) contacts, for the two new faces together.", "Another cut of this face gives 0.81 J/m².", "The remaining notes are on the crystal's structure and ground state.", "At its size, the gap in r²SCAN+rVV10 is typically 20 to 40% too narrow, by our tests, and can be under half the real one."]}, "run_times": {"this_property": ["The learned potential PET-OMat, first guess at the structure, which DFT may not use (14 atoms): 13 s on 4 vCPUs (AMD EPYC).", "The learned potential PET-OMat, screening and relaxations of candidate slabs, 3 runs (at most 128 atoms): from 85 s (1 face) to 8.0 min (16 faces) on 16 vCPUs, summing to 11 min.", "r²SCAN+rVV10 relaxation in a fixed cell, 12 runs (cell with vacuum): from 26 s (28 atoms, 16 k-points, 5 steps) to 3.7 min (84 atoms, 18 k-points, 8 steps) on 16 vCPUs (AMD EPYC), summing to 25 min.", "r²SCAN+rVV10 single point, 19 runs: from 9 s (14 atoms, 100 k-points) to 6.0 min (84 atoms, 32 k-points, cell with vacuum) on 16 vCPUs, summing to 22 min.", "r²SCAN+rVV10 single point with band energies, 4 runs (cell with vacuum): from 47 s (42 atoms, 20 k-points, bands at 16 k-points) to 5.5 min (84 atoms, 32 k-points, bands at 17 k-points) on 16 vCPUs (AMD EPYC), summing to 13 min.", "r²SCAN+rVV10 single point with band energies, 2 runs (14 atoms, bands at 1 k-point): 14 s (40 k-points) and 15 s (48 k-points) on 4 vCPUs (AMD EPYC).", "HSE06 single point with band energies (14 atoms, 40 k-points, bands at 2 k-points): 96 s on 16 vCPUs (Intel Xeon).", "HSE06 single point (14 atoms, 40 k-points): 2.9 min on 16 vCPUs (AMD EPYC).", "HSE06 single point, 4 runs (cell with vacuum): from 73 s (28 atoms, 9 k-points) to 23 min (56 atoms, 6 k-points) on 16 vCPUs, summing to 38 min.", "Together these used 30 vCPU-hours.", "These runs were for 5 cuts of its faces together."]}}